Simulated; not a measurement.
{"formula": "CaZn4Si3", "space_group": "P4/mmm", "property": "electric field gradients and quadrupole couplings", "method": {"name": "r²SCAN", "program": "dft", "known_error": "In our tests on 74 crystals, 83 quadrupole couplings of various elements lay typically 10% from the measured ones, and within 25% four times in five, though small ones can be far off."}, "notes": ["The gradients are for atoms at rest. Vzz is the tensor's principal value of largest size. A coupling is the size of eQVzz/h, for the isotope's tabulated quadrupole moment Q (Stone, IAEA, INDC(NDS)-0833, 2021). A site's number counts its element's sites in the structure's order."], "caution": "Some of these results are doubtful; see the notes after them.", "values": {"sites": {"Ca": {"Vzz_1e21_V_per_m2": 0.81, "asymmetry": 0.0, "isotope": "43Ca", "quadrupole_coupling_size_MHz": 0.804, "highest_NQR_line_MHz": 0.172}, "Zn": {"Vzz_1e21_V_per_m2": -1.31, "asymmetry": 0.88, "Vzz_axis": "along c", "isotope": "67Zn", "quadrupole_coupling_size_MHz": 3.87, "highest_NQR_line_MHz": 1.05}, "Si1": {"Vzz_1e21_V_per_m2": -1.38, "asymmetry": 0.0}, "Si2": {"Vzz_1e21_V_per_m2": 1.31, "asymmetry": 0.0}}}, "structure": {"cell": {"a": 4.23, "c": 7.788}, "sites": [["Ca", "1a", 0, 0, 0], ["Zn", "4i", 0, 0.5, 0.3195], ["Si", "1b", 0, 0, 0.5], ["Si", "2h", 0.5, 0.5, 0.1505]], "relaxed_in": "r²SCAN", "starting_structure": "a calculated one from the Alexandria database"}, "ground_state": {"method": "r²SCAN", "program": "dft", "energy_above_hull_meV_per_atom": 71, "magnetic_order": "none"}, "notes_on_the_results": {"notes": ["At Ca, Si1 and Si2, a coarser mesh of k-points may change the gradient by up to a quarter, or by 0.04 × 10²¹ V/m² where it is small.", "Where the asymmetry is near 1, Vzz's sign and axis say little."]}, "run_times": {"this_property": ["r²SCAN single point with electric field gradients (8 atoms, 2,744 k-points): 10 s on 16 vCPUs (AMD EPYC).", "r²SCAN single point with electric field gradients (8 atoms, 1,296 k-points): 19 s on 4 vCPUs (AMD EPYC).", "Together these used 3.9 vCPU-minutes."]}}